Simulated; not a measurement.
{"formula": "CaYCr2O8", "space_group": "F222", "property": "magnetocrystalline anisotropy and orbital moments", "method": {"name": "r²SCAN with spin–orbit coupling, by second variation with a local stand-in for r²SCAN's exchange–correlation kernel in the spins' response", "program": "dft", "known_error": "On insulators with first-row d³ or high-spin d⁵ ions in our tests, it missed the measured anisotropy by up to 0.35 meV per magnetic atom."}, "notes": ["These values belong to the calculated collinear order, which may well not be the real one, and another order would have others.", "The finest k-mesh has 2,048 points, with 96 empty bands and a smearing of 0.1 eV.", "An element's sites are numbered as they come in the structure.", "The remaining notes are on the crystal's structure and ground state.", "r²SCAN+U can choose the wrong magnetic order, or give one to a crystal that really has none.", "With a U, an order of the d orbitals can distort a crystal far more than it really does."], "caution": "Some of these results are doubtful; see the notes after them.", "structure": {"cell": {"a": 6.251, "b": 10.078, "c": 10.126}, "sites": [["Ca", "4a", 0, 0, 0], ["Y", "4d", 0.25, 0.25, 0.75], ["Cr", "4b", 0, 0, 0.5], ["Cr", "4c", 0.25, 0.25, 0.25], ["O", "16k", 0.0854, 0.161, 0.1602], ["O", "16k", 0.1662, 0.0911, 0.596]], "relaxed_in": "r²SCAN+U (U = 1 eV on Cr)", "starting_structure": "a calculated one from the Alexandria database"}, "values": {"anisotropy_constant_MJ_per_m3": null}, "ground_state": {"method": "r²SCAN+U", "program": "dft", "energy_above_hull_meV_per_atom": 21, "magnetic_order": "ferromagnetic", "kind_of_order_is_decided_in_this_method": false}, "notes_on_the_results": {"notes": ["None of the figures below is given as a value, since r²SCAN loses the gap that the crystal has in its ground state.", "Spin–orbit coupling is added to the collinear state by second variation. In r²SCAN the spin moments within atomic spheres are Cr1 0.66, Cr2 0.15 μB. This calculation leaves out the U, so its moments and gap differ from the ground state's. The net spin moment gives μ₀M = 0.07 T.", "The easiest direction comes out as b. Spins along a cost 0.0083 meV per magnetic atom more, and along c, the hardest, 0.0385. The barrier between the first two is K = 0.0084 MJ/m³, to within about 0.0030 from the k-points and their smearing.", "Orbital moments within atomic spheres, in second variation, with the spins along b and then along a, and positive where parallel to the atom's spin: Cr1 −0.007 and −0.011; Cr2 −0.002 and −0.003 μB.", "The remaining notes are on the crystal's structure and ground state.", "The crystal's structure is within 0.1 Å of space group I-4m2.", "The crystal's relaxation began in space group I-4m2 with 12 atoms in the primitive cell, and didn't keep that symmetry.", "The magnetic order is undecided, since the lowest states are too close to rank with confidence.", "In our tests on oxides of tetravalent or pentavalent Cr, so narrow a gap in r²SCAN with a U was typically a quarter of HSE06's. So it may be several times too narrow, though the only one that we could set against measurement was too wide."]}, "run_times": {"this_property": ["r²SCAN single point with force-theorem magnetic anisotropy (12 atoms, 105 k-points, spin-polarised): 89 s on 4 vCPUs (AMD EPYC).", "r²SCAN single point with force-theorem magnetic anisotropy, 2 runs (12 atoms, 256 k-points, spin-polarised): 61 s and 2.9 min (2,048-point k-mesh for the non-self-consistent bands) on 16 vCPUs (AMD EPYC).", "pymatgen, Ewald sums of magnetic dipoles: 1 s on 4 vCPUs (Intel Xeon).", "Together these used 69 vCPU-minutes."]}}